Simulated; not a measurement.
{"formula": "Ba2PtGe3", "space_group": "Fmmm", "property": "relaxed structure and formation energy", "method": {"name": "r²SCAN", "program": "dft", "known_error": "On alloys and other crystals with few anions or none in our tests, it missed measured formation enthalpies by 0.05 eV per atom and volumes by 1.5% on average. Its competing phases and elements may have used any of our builds. Put on one zero, their energies agreed within 0.13 meV per atom in nine of ten, but about one magnetic run in fifty ended in another state."}, "notes": ["A learned potential took the relaxation's first steps, and DFT finished it. No distortion of lower symmetry was looked for, except any that an order of spins or orbitals brings, so the crystal may be unstable against one.", "The values with spin–orbit coupling rest on a further run, with no atom moved. All the others leave it out.", "The hull is built from a list of measured and predicted phases of these elements, in the same method. Most of those were relaxed by a learned potential and then loosely by DFT, which in a few left the potential's cell as it was.", "In our tests the cohesive energies of 22 transition metals missed by 0.4 eV per atom on average, and a compound carries its elements' errors in proportion.", "The states at the Fermi level are averaged over about 0.1 eV.", "A label such as Ba1 counts that element's sites, in the structure's order.", "The formation energy is relative to bcc Ba, fcc Pt and diamond Ge.", "Our list of phases has no other structure of this formula, so none was compared."], "structure": {"cell": {"a": 8.689, "b": 9.975, "c": 15.049}, "sites": [["Ba", "8f", 0.25, 0.25, 0.25], ["Ba", "8h", 0, 0.2473, 0], ["Pt", "8i", 0, 0, 0.1672], ["Ge", "8i", 0, 0, 0.3313], ["Ge", "16n", 0.2466, 0, 0.0846]], "relaxed_in": "r²SCAN", "before_relaxation": {"source": "a calculated one from the Alexandria database", "space_group": "Fmmm", "cell": {"a": 8.768, "b": 10.021, "c": 15.212}, "sites": [["Ba", "8f", 0.25, 0.25, 0.25], ["Ba", "8h", 0, 0.2482, 0], ["Pt", "8i", 0, 0, 0.1673], ["Ge", "8i", 0, 0, 0.331], ["Ge", "16n", 0.2459, 0, 0.0846]]}}, "values": {"formation_energy_eV_per_atom": -0.805, "energy_above_hull_meV_per_atom": 21, "cohesive_energy_eV_per_atom": 4.37, "band_gap_eV": 0.0, "states_at_fermi_level_per_eV_per_atom": 0.49, "unenhanced_sommerfeld_coefficient_mJ_per_K2_per_mol_of_atoms": 1.15, "density_g_per_cm3": 7.0, "volume_Å3_per_atom": 27.18, "magnetic_order": "none", "formation_energy_with_spin_orbit_eV_per_atom": -0.795, "band_gap_with_spin_orbit_eV": 0.0, "states_at_fermi_level_with_spin_orbit_per_eV_per_atom": 0.49, "dimensions_of_bonding": 3, "is_polar": false, "nearest_neighbours_Å": {"Pt–Ge": 2.47, "Ba–Ge": 3.51}, "neighbours": {"Ba1": "8 Ge (4 at 3.52 and 4 at 3.53 Å), 4 Pt at 3.53 Å and 6 Ba at 4.34 Å", "Ba2": "10 Ge (4 at 3.51 and 6 at 3.58 Å), 2 Pt at 3.52 Å and 6 Ba at 4.34 Å", "Pt": "3 Ge (1 at 2.47 and 2 at 2.48 Å) and 6 Ba (2 at 3.52 and 4 at 3.53 Å)", "Ge1": "1 Pt at 2.47 Å, 2 Ge at 2.54 Å and 6 Ba (4 at 3.53 and 2 at 3.58 Å)", "Ge2": "1 Pt at 2.48 Å, 2 Ge at 2.54 and 2.55 Å and 6 Ba (2 at 3.51, 2 at 3.52 and 2 at 3.58 Å)"}, "lowest_mixture_of_other_formulas": [{"formula": "BaGe2", "space_group": "Pnma", "share_of_atoms": 0.5, "formation_energy_eV_per_atom": -0.631, "structure_is_from": "the Materials Project"}, {"formula": "BaPtGe", "space_group": "P2_13", "share_of_atoms": 0.5, "formation_energy_eV_per_atom": -1.021, "structure_is_from": "the Materials Project"}], "energy_above_that_mixture_meV_per_atom": 21}, "notes_on_the_results": {"notes": ["The relaxed crystal is itself among the listed phases, one from Alexandria.", "No moments survive from a start with parallel spins."]}, "run_times": {"relaxation_and_ground_state": ["The learned potential PET-MAD, first guess at the structure, which DFT may not use (12 atoms): 13 s on 4 vCPUs (AMD EPYC).", "r²SCAN single point, 3 runs (12 atoms): from 12 s (96 k-points, light settings) to 22 s (96 k-points, spin-polarised, light settings) on 4 vCPUs (AMD EPYC), summing to 54 s.", "r²SCAN single point (12 atoms, 288 k-points): 10 s on 16 vCPUs (AMD EPYC).", "r²SCAN relaxation (12 atoms, 147 k-points, 5 steps): 13 s on 16 vCPUs (AMD EPYC).", "r²SCAN single point with band energies (12 atoms, 144 k-points, bands at 137 k-points): 21 s on 16 vCPUs (AMD EPYC).", "r²SCAN single point with density of states (12 atoms, 75 k-points, 600-point k-mesh for the density of states): 15 s on 16 vCPUs (AMD EPYC).", "r²SCAN+SOC single point with density of states (12 atoms, 75 k-points, 600-point k-mesh for the density of states): 40 s on 16 vCPUs (AMD EPYC).", "Together these used 31 vCPU-minutes."]}}